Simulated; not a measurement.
{"formula": "Mn3Co", "space_group": "P4/mmm", "property": "relaxed structure and formation energy", "method": {"name": "r²SCAN", "program": "dft", "known_error": "On magnetic metals in our tests, it missed measured formation enthalpies by 0.08 eV per atom and volumes by 2% on average. Its competing phases and elements may have used one too. Put on one zero, their energies agreed within 0.13 meV per atom in nine of ten, but about one magnetic run in fifty ended in another state."}, "notes": ["A learned potential took the relaxation's first steps, and DFT finished it. No distortion of lower symmetry was looked for, except any that an order of spins or orbitals brings, so the crystal may be unstable against one.", "The hull is built from a list of measured and predicted phases of these elements, in the same method. Most of those were relaxed by a learned potential and then loosely by DFT, which in a few left the potential's cell as it was.", "In our tests the cohesive energies of 22 transition metals missed by 0.4 eV per atom on average, and a compound carries its elements' errors in proportion.", "The states at the Fermi level are averaged over about 0.1 eV.", "A label such as Mn1 counts that element's sites, in the structure's order.", "The formation energy is relative to antiferromagnetic δ-Mn (lower in r²SCAN than its usual form) and ferromagnetic fcc Co (lower in r²SCAN than its usual form).", "r²SCAN puts the magnetic metals Cr, Fe and Co too low in energy beside many of their compounds, so one that has been made can seem unstable, most of all where that element is among its competing phases. In our tests, the formation energies of CoSb, Co₂P, Zr₂Co, HfCo₂, FeGe, FeSi and Cr₃Si lay about 0.1 to 0.2 eV per atom above measured ones, but those of Pt's alloys with Cr or Fe (CrPt₃, FePt, FePt₃ and Fe₃Pt) lay about as far below.", "r²SCAN can give a metal moments that are too large, or that the real one lacks, and can choose the wrong order.", "r²SCAN's large moments on Mn made several metals' volumes over 5% too large in our tests."], "caution": "Some of these results are doubtful; see the notes after them.", "structure": {"cell": {"a": 3.004, "c": 5.797}, "sites": [["Mn", "1a", 0, 0, 0], ["Mn", "2h", 0.5, 0.5, 0.2652], ["Co", "1b", 0, 0, 0.5]], "relaxed_in": "r²SCAN", "before_relaxation": {"source": "a guess, made by putting other elements into another crystal's structure, and relaxing or resizing it with learned potentials", "space_group": "Pmmm", "cell": {"a": 2.545, "b": 3.672, "c": 5.086}, "sites": [["Mn", "1a", 0, 0, 0], ["Mn", "2t", 0.5, 0.5, 0.2573], ["Co", "1c", 0, 0, 0.5]]}}, "values": {"formation_energy_eV_per_atom": -0.165, "energy_above_hull_meV_per_atom": 5, "cohesive_energy_eV_per_atom": 3.77, "band_gap_eV": 0.0, "states_at_fermi_level_per_eV_per_atom": 0.38, "unenhanced_sommerfeld_coefficient_mJ_per_K2_per_mol_of_atoms": 0.89, "density_g_per_cm3": 7.1, "volume_Å3_per_atom": 13.08, "magnetic_order": "ferrimagnetic", "kind_of_order_is_decided_in_this_method": true, "net_moment_μB_per_formula_unit": 5.04, "dimensions_of_bonding": 3, "is_polar": false, "nearest_neighbours_Å": {"Mn–Co": 2.52, "Mn–Mn": 2.62}, "neighbours": {"Mn1": "12 Mn (8 at 2.62 and 4 at 3.00 Å) and 2 Co at 2.90 Å", "Mn2": "4 Co at 2.52 Å and 10 Mn at 2.62 to 3.07 Å", "Co": "10 Mn (8 at 2.52 and 2 at 2.90 Å)"}, "shortest_distances_of_other_pairs_Å": {"Co–Co": 3.0}, "lowest_mixture_of_other_formulas": [{"formula": "Mn2Co", "space_group": "I4/mmm", "share_of_atoms": 0.75, "formation_energy_eV_per_atom": -0.227, "structure_is_from": "our own calculations"}, {"formula": "Mn", "share_of_atoms": 0.25}], "energy_above_that_mixture_meV_per_atom": 5}, "notes_on_the_results": {"notes": ["The crystal's relaxation moved far from the starting structure.", "The crystal's relaxation began in space group Pmmm with 4 atoms in the primitive cell, and ended within 0.03 Å of the higher symmetry of space group P4/mmm.", "Another structure of this formula, one from the Materials Project in space group Cmcm, lies 59 meV per atom above the crystal."]}, "run_times": {"relaxation_and_ground_state": ["The learned potential PET-OMat, first guess at the structure, which DFT may not use (4 atoms): 8 s on 4 vCPUs (Intel Xeon).", "r²SCAN single point, 6 runs (spin-polarised): from 74 s (4 atoms, 210 k-points) to 3.3 min (8 atoms, 480 k-points, light settings) on 4 vCPUs (AMD EPYC), summing to 14 min.", "r²SCAN relaxation, 6 runs (spin-polarised): from 10 s (4 atoms, 720 k-points, 7 steps) to 33 s (8 atoms, 768 k-points, 7 steps) on 16 vCPUs (AMD EPYC), summing to 2.3 min.", "r²SCAN single point, 17 runs (spin-polarised, light settings): from 10 s (4 atoms, 810 k-points) to 23 s (8 atoms, 500 k-points) on 4 vCPUs (AMD EPYC), summing to 4.3 min.", "r²SCAN single point, 9 runs (8 atoms, spin-polarised): from 7 s (500 k-points, light settings) to 14 s (900 k-points) on 16 vCPUs (AMD EPYC), summing to 91 s.", "r²SCAN relaxation, 2 runs (8 atoms, spin-polarised): 2.0 min (900 k-points, 4 steps) and 6.3 min (392 k-points, 14 steps) on 16 vCPUs (AMD EPYC).", "r²SCAN single point with band energies (4 atoms, 3,872 k-points, bands at 364 k-points, spin-polarised): 13 s on 16 vCPUs (AMD EPYC).", "Together these used 4.5 vCPU-hours."]}}